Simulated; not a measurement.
{"formula": "C9H11BO4", "space_group": "P-1", "property": "electric field gradients and quadrupole couplings", "method": {"name": "r²SCAN+rVV10", "program": "dft", "known_error": "In our tests on 74 crystals, 83 quadrupole couplings of various elements lay typically 10% from the measured ones, and within 25% four times in five, though small ones can be far off."}, "notes": ["The gradients are for atoms at rest. Vzz is the tensor's principal value of largest size. A coupling is the size of eQVzz/h, for the isotope's tabulated quadrupole moment Q (Stone, IAEA, INDC(NDS)-0833, 2021). A site's number counts its element's sites in the structure's order.", "Our tests had no ²H. Where water or a CH₃, NH₃ or NH₄ group turns, a measured coupling is an average, and can be far smaller.", "The remaining notes are on the crystal's structure and ground state.", "In a crystal of molecules, the gap in r²SCAN+rVV10 was typically 35 to 45% narrower than by G₀W₀ in our tests."], "caution": "Some of these results are doubtful; see the notes after them.", "values": {"sites": {"C1": {"Vzz_1e21_V_per_m2": -3.55, "asymmetry": 0.09}, "C2": {"Vzz_1e21_V_per_m2": 3.26, "asymmetry": 0.35}, "C3": {"Vzz_1e21_V_per_m2": 0.93, "asymmetry": 0.43}, "C4": {"Vzz_1e21_V_per_m2": 1.94, "asymmetry": 0.93}, "C5": {"Vzz_1e21_V_per_m2": 4.55, "asymmetry": 0.05}, "C6": {"Vzz_1e21_V_per_m2": 4.31, "asymmetry": 0.14}, "C7": {"Vzz_1e21_V_per_m2": 0.81, "asymmetry": 0.33}, "C8": {"Vzz_1e21_V_per_m2": 4.69, "asymmetry": 0.03}, "C9": {"Vzz_1e21_V_per_m2": -3.57, "asymmetry": 0.12}, "H1": {"Vzz_1e21_V_per_m2": 2.83, "asymmetry": 0.1, "isotope": "2H", "quadrupole_coupling_size_MHz": 0.196, "highest_NQR_line_MHz": 0.151}, "H2": {"Vzz_1e21_V_per_m2": 2.79, "asymmetry": 0.08, "isotope": "2H", "quadrupole_coupling_size_MHz": 0.193, "highest_NQR_line_MHz": 0.148}, "H3": {"Vzz_1e21_V_per_m2": 2.72, "asymmetry": 0.06, "isotope": "2H", "quadrupole_coupling_size_MHz": 0.188, "highest_NQR_line_MHz": 0.144}, "H4": {"Vzz_1e21_V_per_m2": 3.38, "asymmetry": 0.08, "isotope": "2H", "quadrupole_coupling_size_MHz": 0.234, "highest_NQR_line_MHz": 0.18}, "H5": {"Vzz_1e21_V_per_m2": 2.7, "asymmetry": 0.07, "isotope": "2H", "quadrupole_coupling_size_MHz": 0.187, "highest_NQR_line_MHz": 0.143}, "H6": {"Vzz_1e21_V_per_m2": 2.98, "asymmetry": 0.11, "isotope": "2H", "quadrupole_coupling_size_MHz": 0.206, "highest_NQR_line_MHz": 0.16}, "H7": {"Vzz_1e21_V_per_m2": 2.65, "asymmetry": 0.07, "isotope": "2H", "quadrupole_coupling_size_MHz": 0.183, "highest_NQR_line_MHz": 0.14}, "H8": {"Vzz_1e21_V_per_m2": 2.71, "asymmetry": 0.06, "isotope": "2H", "quadrupole_coupling_size_MHz": 0.187, "highest_NQR_line_MHz": 0.144}, "H9": {"Vzz_1e21_V_per_m2": 2.97, "asymmetry": 0.1, "isotope": "2H", "quadrupole_coupling_size_MHz": 0.206, "highest_NQR_line_MHz": 0.159}, "H10": {"Vzz_1e21_V_per_m2": 2.65, "asymmetry": 0.07, "isotope": "2H", "quadrupole_coupling_size_MHz": 0.183, "highest_NQR_line_MHz": 0.141}, "H11": {"Vzz_1e21_V_per_m2": 2.71, "asymmetry": 0.08, "isotope": "2H", "quadrupole_coupling_size_MHz": 0.188, "highest_NQR_line_MHz": 0.145}, "B": {"Vzz_1e21_V_per_m2": 2.72, "asymmetry": 0.59, "Vzz_axis": "at 90° to its shortest bond (to O)", "isotope": "11B", "quadrupole_coupling_size_MHz": 2.67, "highest_NQR_line_MHz": 1.41}, "O1": {"Vzz_1e21_V_per_m2": 17.1, "asymmetry": 0.65, "isotope": "17O", "quadrupole_coupling_size_MHz": 10.6, "highest_NQR_line_MHz": 2.96}, "O2": {"Vzz_1e21_V_per_m2": 14.2, "asymmetry": 0.41, "isotope": "17O", "quadrupole_coupling_size_MHz": 8.79, "highest_NQR_line_MHz": 2.56}, "O3": {"Vzz_1e21_V_per_m2": 10.3, "asymmetry": 0.15, "isotope": "17O", "quadrupole_coupling_size_MHz": 6.38, "highest_NQR_line_MHz": 1.9}, "O4": {"Vzz_1e21_V_per_m2": 17.0, "asymmetry": 0.65, "isotope": "17O", "quadrupole_coupling_size_MHz": 10.5, "highest_NQR_line_MHz": 2.96}}}, "structure": {"cell": {"a": 5.415, "b": 8.449, "c": 10.132, "alpha": 111.26, "beta": 97.1, "gamma": 95.01}, "sites": [["C", "2i", 0.0488, 0.4747, 0.2922], ["C", "2i", 0.0795, 0.3643, 0.8471], ["C", "2i", 0.1328, 0.503, 0.8077], ["C", "2i", 0.1431, 0.7511, 0.2074], ["C", "2i", 0.2011, 0.7756, 0.7188], ["C", "2i", 0.2451, 0.3156, 0.9519], ["C", "2i", 0.2737, 0.5893, 0.3514], ["C", "2i", 0.3005, 0.167, 0.5217], ["C", "2i", 0.3206, 0.7275, 0.31], ["H", "2i", 0.1623, 0.0522, 0.4844], ["H", "2i", 0.1887, 0.8687, 0.6679], ["H", "2i", 0.2175, 0.8415, 0.8349], ["H", "2i", 0.2328, 0.0699, 0.0758], ["H", "2i", 0.2087, 0.2814, 0.5586], ["H", "2i", 0.3066, 0.5902, 0.8525], ["H", "2i", 0.288, 0.418, 0.0586], ["H", "2i", 0.3669, 0.7125, 0.6947], ["H", "2i", 0.4066, 0.5662, 0.429], ["H", "2i", 0.4205, 0.2789, 0.9143], ["H", "2i", 0.3972, 0.1656, 0.4332], ["B", "2i", 0.1263, 0.8775, 0.1299], ["O", "2i", 0.0238, 0.3447, 0.3391], ["O", "2i", 0.1058, 0.1689, 0.9622], ["O", "2i", 0.2932, 0.0099, 0.1375], ["O", "2i", 0.4697, 0.1559, 0.637]], "relaxed_in": "r²SCAN+rVV10", "starting_structure": "a measured one from the Crystallography Open Database"}, "ground_state": {"method": "r²SCAN+rVV10", "program": "dft", "energy_above_hull_meV_per_atom": 231, "magnetic_order": "none"}, "notes_on_the_results": {"notes": ["By Löwdin's projections, B's p orbital along the axis of Vzz holds 0.52 electrons, and the two across it 0.65 each on average. These counts move charge from anions to cations, so they compare only between sites with like neighbours, and to about 0.03 electron. In our tests an imbalance of under 0.2 electron followed the gradient poorly.", "Where the asymmetry is near 1, Vzz's sign and axis say little.", "The remaining notes are on the crystal's structure and ground state.", "Its volume ends 8% smaller than in the measured structure from which it began. The calculation leaves out thermal and zero-point expansion."]}, "run_times": {"this_property": ["r²SCAN+rVV10 single point with electric field gradients (50 atoms, 112 k-points): 17 s on 16 vCPUs (AMD EPYC).", "r²SCAN+rVV10 single point (50 atoms, 112 k-points): 34 s on 16 vCPUs (AMD EPYC).", "Together these used 14 vCPU-minutes."]}}